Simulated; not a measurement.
{"material": "amorphous SiO₂/largely crystalline HfO₂ with an oxide layer of 75% Y and 25% Mg", "family": "dipole layers between amorphous silica and largely crystalline hafnia", "design": {"dopant": "Mg", "codopant": "Y", "share": 75}, "added_cations_1e14_per_cm2": {"Mg": 1.81, "Y": 5.44}, "method": "Learned potentials made this structure. NEP89 quenched the two films, and PET-MAD relaxed them, and then, with every mass set to 25 u, melted the middle of the stack at 5000 K, held it at 3200 K for 4.5 ps, cooled it to 1400 K in 9 ps and then to 100 K, and relaxed it. r²SCAN at 500 eV (PAW, Γ point, dipole correction) then relaxed it for up to 12 steps, towards 0.12 eV/Å. Atoms tagged 0 stayed where the potentials put them, and those tagged 2 moved as one body. The undoped stacks' and crystalline oxides' values were calculated beforehand in the DFT code, with the same PAW files. A threshold shift is the vacuum step of a blank, which is the same stack with a layer of HfO₂, less this stack's.", "check_against_measurements": "This method missed its check: for six elements, differences between mean shifts were 0.32 V off, where 0.25 was allowed and predicting no change gives 0.44. That supports a large change's direction, and not its size. The other quantities are unchecked. Measured with Y alone, in other stacks: −0.14 V for 0.1 nm of its oxide, and −0.22 V for 0.7 nm (Zheng et al., IEEE Transactions on Electron Devices, 2022).", "limits": "There is no silicon channel, gate metal or fixed charge, and the layer was put at the interface by hand. The potentials have no explicit long-range electrostatics. PET-MAD's energies favour large dipoles more than r²SCAN's do, so it probably exaggerates differences between layers. The slab's free faces can set its gap. The melt's height is fixed by an assumed volume for each oxide, which the added thickness mostly repeats.", "note": "This is one small glass. Its step scatters from glass to glass by 0.6 to 1.2 V, depending on the layer, so only the mean of many is a prediction. A state's shares are as the DFT code divides it among the atoms, and another division would give other shares.", "zero_of_the_shifts": "The blank only adds HfO₂ to HfO₂, which should shift nothing, yet its vacuum step lies 0.26 ± 0.05 V from that of the stack with no layer, for an unknown cause. So the zero of these shifts is unsure by about that much, and those from the blank were mostly more negative than the measured ones.", "threshold_shift_of_all_cells_V": {"mean": -0.417, "standard_error": 0.074, "cells": 127, "mean_from_the_stack_with_no_layer": -0.151}, "r2SCAN": {"vacuum_step_hafnia_less_silica_eV": -1.977, "slab_gap_eV": 3.919, "highest_filled_state_shares": {"O": 0.95, "Si": 0.03, "Hf": 0.0, "Y": 0.01, "Mg": 0.0}, "lowest_empty_state_shares": {"O": 0.41, "Si": 0.0, "Hf": 0.59, "Y": 0.0, "Mg": 0.0}, "threshold_shift_V": 0.476, "largest_force_left_eV_per_angstrom": 0.103, "dopants": {"Mg": {"effective_coordination_number": 4.43, "oxygen_bond_angstrom": 2.022, "share_of_its_oxygens_on_Si": 0.11, "share_of_its_oxygens_on_Hf": 0.89}, "Y": {"effective_coordination_number": 5.46, "oxygen_bond_angstrom": 2.276, "share_of_its_oxygens_on_Si": 0.5, "share_of_its_oxygens_on_Hf": 0.61}}, "Si_O_Si_bridges": 42, "oxygens_on_one_Si": 12, "O_O_bonds": 0}, "structure_from_the_learned_potentials": {"cell_angstrom": [10.5, 10.5, 29.0], "elements": "O Si O O O O Si O O O Si O O O Si O O Si O Si O Si O O O Si O Si Si O Si Si O O O O Si O O O O O Si O O O O O Si Si Si Si O O O O O O O O Si O O Si Si Si O O Si O Si O O Hf O Hf Hf Hf Hf O Hf O Hf Hf O O Hf O Hf O Hf O Hf O O Hf O O O Hf O Hf O O O O O O O O O O Hf O O O O O O O O O O O Hf Hf Hf O Hf O O Hf O O O O Hf O Hf O Hf O O O Y Y Mg O O O O Y O O Y Mg O Y O Y O O O", "tags": "0101000010011010010001010111010000100011110111101101010110111110100100111122112212211212121122221111122122211221212221111222122111121211122221211111111111111111111", "positions_angstrom": [[2.121, 7.28, 5.344], [6.426, 9.369, 9.942], [10.264, 1.556, 8.079], [3.928, 5.267, 13.631], [2.691, 8.242, 7.834], [8.355, 8.876, 6.899], [4.831, 10.38, 6.228], [0.05, 10.174, 6.119], [5.751, 1.691, 12.086], [6.27, 8.581, 8.467], [0.687, 0.964, 6.856], [2.678, 8.432, 11.929], [1.347, 2.168, 9.982], [10.127, 7.461, 5.716], [1.296, 8.474, 11.091], [0.096, 8.623, 8.131], [5.405, 4.219, 6.494], [5.325, 4.71, 10.153], [1.073, 3.748, 7.684], [0.381, 2.865, 8.839], [3.674, 9.359, 5.65], [9.275, 3.312, 11.292], [3.021, 3.514, 5.821], [5.185, 9.008, 10.968], [0.8, 4.905, 5.361], [4.146, 6.708, 14.282], [6.775, 4.995, 13.636], [6.555, 1.889, 10.739], [0.868, 6.426, 5.928], [5.974, 3.226, 9.951], [1.425, 3.586, 6.109], [3.498, 0.993, 8.451], [4.831, 1.484, 5.754], [4.603, 10.494, 7.821], [6.534, 0.498, 9.833], [6.742, 6.724, 6.737], [9.913, 8.779, 6.669], [4.023, 2.496, 8.053], [3.367, 0.684, 10.015], [1.684, 5.552, 12.25], [4.942, 7.585, 13.142], [8.708, 4.79, 11.826], [6.857, 8.356, 6.981], [3.93, 4.619, 11.011], [2.687, 3.217, 13.038], [9.857, 3.681, 9.789], [6.331, 5.648, 11.048], [1.055, 6.288, 7.547], [3.006, 4.664, 12.405], [7.341, 5.598, 12.282], [1.317, 7.613, 8.437], [8.745, 8.428, 11.953], [0.813, 2.128, 5.706], [10.345, 7.963, 11.739], [2.126, 0.716, 7.598], [2.106, 0.886, 12.331], [1.056, 9.959, 10.479], [6.137, 9.443, 5.985], [8.12, 2.222, 11.054], [1.491, 7.325, 9.975], [9.649, 9.168, 14.626], [10.253, 2.94, 12.495], [8.379, 9.358, 15.627], [5.452, 5.758, 7.108], [4.242, 8.806, 12.292], [3.242, 7.932, 6.316], [4.287, 6.706, 6.501], [8.898, 9.486, 13.149], [4.372, 2.923, 6.51], [5.309, 5.519, 8.714], [1.907, 0.849, 10.762], [8.105, 7.04, 12.579], [4.331, 5.04, 20.022], [9.487, 3.714, 16.266], [2.598, 3.489, 21.634], [4.348, 4.904, 22.12], [6.4, 4.267, 15.474], [9.882, 3.61, 19.512], [4.348, 10.151, 22.134], [6.102, 6.016, 21.84], [6.181, 8.576, 19.427], [9.597, 3.486, 21.638], [0.848, 4.901, 22.12], [2.586, 9.138, 18.951], [9.598, 7.425, 17.816], [2.598, 0.764, 21.838], [8.112, 6.113, 18.193], [4.347, 8.777, 23.606], [2.681, 9.545, 15.254], [7.844, 3.528, 23.593], [7.894, 0.664, 18.338], [0.149, 4.961, 15.177], [9.599, 2.235, 23.222], [2.597, 8.738, 21.65], [4.344, 3.532, 23.591], [0.849, 10.149, 22.134], [0.859, 2.268, 19.38], [7.949, 5.427, 16.332], [9.909, 4.867, 17.954], [2.546, 6.006, 19.519], [9.684, 10.192, 18.153], [7.85, 4.901, 22.124], [0.848, 6.336, 23.651], [7.757, 10.151, 20.031], [4.349, 1.092, 23.651], [6.095, 3.491, 21.636], [6.096, 8.739, 21.651], [0.947, 4.879, 20.066], [7.834, 4.602, 19.758], [0.849, 1.091, 23.652], [0.851, 3.53, 23.591], [7.958, 7.616, 19.735], [2.598, 7.482, 23.23], [3.991, 2.662, 18.95], [7.854, 6.335, 23.654], [9.598, 0.758, 21.843], [6.1, 0.764, 21.84], [1.944, 8.753, 17.016], [7.866, 2.979, 15.451], [10.241, 7.629, 14.695], [1.026, 10.042, 20.045], [9.599, 6.014, 21.836], [9.596, 8.735, 21.649], [4.348, 6.337, 23.65], [5.774, 3.665, 19.298], [7.847, 10.149, 22.136], [6.098, 2.239, 23.221], [1.233, 7.592, 19.392], [2.655, 1.593, 19.832], [9.06, 2.368, 18.13], [6.37, 7.259, 17.836], [2.599, 2.24, 23.22], [4.084, 10.3, 19.977], [2.597, 6.016, 21.835], [2.476, 0.614, 18.068], [0.272, 2.233, 16.044], [9.844, 8.653, 19.427], [7.848, 1.09, 23.656], [9.6, 7.482, 23.23], [0.848, 8.777, 23.606], [6.1, 7.484, 23.231], [4.09, 7.69, 19.128], [7.844, 8.776, 23.607], [5.762, 4.608, 17.585], [4.427, 1.334, 16.985], [0.967, 1.868, 13.967], [4.635, 6.268, 17.467], [5.167, 6.531, 15.553], [6.366, 1.973, 18.414], [2.823, 1.063, 15.225], [2.8, 7.48, 14.773], [10.373, 5.859, 13.224], [7.844, 8.866, 10.686], [6.464, 9.82, 17.832], [0.84, 6.743, 16.527], [0.495, 1.127, 17.651], [4.484, 9.689, 16.183], [6.396, 8.561, 15.976], [4.099, 9.926, 13.45], [4.192, 1.687, 13.48], [0.511, 10.107, 14.717], [2.66, 5.802, 17.599], [5.101, 2.684, 15.39]]}, "structure_after_r2SCAN": {"cell_angstrom": [10.5, 10.5, 29.0], "elements": "O Si O O O O Si O O O Si O O O Si O O Si O Si O Si O O O Si O Si Si O Si Si O O O O Si O O O O O Si O O O O O Si Si Si Si O O O O O O O O Si O O Si Si Si O O Si O Si O O Hf O Hf Hf Hf Hf O Hf O Hf Hf O O Hf O Hf O Hf O Hf O O Hf O O O Hf O Hf O O O O O O O O O O Hf O O O O O O O O O O O Hf Hf Hf O Hf O O Hf O O O O Hf O Hf O Hf O O O Y Y Mg O O O O Y O O Y Mg O Y O Y O O O", "tags": "0101000010011010010001010111010000100011110111101101010110111110100100111122112212211212121122221111122122211221212221111222122111121211122221211111111111111111111", "positions_angstrom": [[2.121, 7.28, 5.344], [6.472, 9.477, 9.858], [10.264, 1.556, 8.079], [3.943, 5.388, 13.593], [2.691, 8.242, 7.834], [8.355, 8.876, 6.899], [4.831, 10.38, 6.228], [0.05, 10.174, 6.119], [5.828, 1.68, 12.012], [6.27, 8.581, 8.467], [0.687, 0.964, 6.856], [2.704, 8.608, 11.848], [1.34, 2.218, 9.996], [10.127, 7.461, 5.716], [1.312, 8.562, 11.033], [0.096, 8.623, 8.131], [5.405, 4.219, 6.494], [5.363, 4.77, 10.148], [1.073, 3.748, 7.684], [0.381, 2.865, 8.839], [3.674, 9.359, 5.65], [9.279, 3.476, 11.23], [3.021, 3.514, 5.821], [5.221, 9.161, 10.866], [0.8, 4.905, 5.361], [4.171, 6.868, 14.153], [6.806, 5.131, 13.504], [6.642, 1.948, 10.689], [0.868, 6.426, 5.928], [6.061, 3.312, 9.961], [1.425, 3.586, 6.109], [3.498, 0.993, 8.451], [4.831, 1.484, 5.754], [4.603, 10.494, 7.821], [6.619, 0.604, 9.717], [6.742, 6.724, 6.737], [9.913, 8.779, 6.669], [4.023, 2.496, 8.053], [3.371, 0.718, 10.017], [1.753, 5.721, 12.159], [4.943, 7.692, 12.967], [8.694, 4.979, 11.656], [6.857, 8.356, 6.981], [3.972, 4.67, 10.988], [2.702, 3.34, 12.946], [9.862, 3.751, 9.721], [6.311, 5.813, 10.974], [1.055, 6.288, 7.547], [3.036, 4.792, 12.348], [7.353, 5.782, 12.17], [1.317, 7.613, 8.437], [8.778, 8.574, 11.856], [0.813, 2.128, 5.706], [10.356, 8.053, 11.656], [2.126, 0.716, 7.598], [2.113, 0.946, 12.304], [1.031, 10.036, 10.417], [6.137, 9.443, 5.985], [8.19, 2.308, 11.067], [1.521, 7.369, 9.975], [9.702, 9.371, 14.483], [10.276, 3.259, 12.462], [8.434, 9.619, 15.477], [5.452, 5.758, 7.108], [4.28, 8.954, 12.169], [3.242, 7.932, 6.316], [4.287, 6.706, 6.501], [8.954, 9.678, 13.002], [4.372, 2.923, 6.51], [5.309, 5.519, 8.714], [1.908, 0.893, 10.74], [8.094, 7.219, 12.508], [4.494, 5.368, 19.742], [9.572, 3.963, 16.082], [2.76, 3.841, 21.346], [4.51, 5.255, 21.832], [6.477, 4.415, 15.337], [10.037, 3.944, 19.248], [4.51, 10.502, 21.846], [6.265, 6.367, 21.552], [6.317, 8.926, 19.144], [9.759, 3.837, 21.35], [1.01, 5.253, 21.832], [2.739, 9.44, 18.699], [9.772, 7.725, 17.57], [2.76, 1.115, 21.55], [8.274, 6.447, 17.936], [4.509, 9.128, 23.317], [2.712, 9.758, 15.054], [8.006, 3.88, 23.305], [8.042, 0.951, 17.972], [0.258, 5.172, 14.986], [9.761, 2.586, 22.934], [2.759, 9.089, 21.362], [4.507, 3.883, 23.303], [1.011, 10.501, 21.846], [1.026, 2.627, 19.074], [8.046, 5.643, 16.125], [10.076, 5.188, 17.694], [2.698, 6.33, 19.267], [9.84, 10.5, 17.871], [8.012, 5.253, 21.836], [1.01, 6.687, 23.363], [7.898, 10.515, 19.711], [4.511, 1.444, 23.362], [6.257, 3.843, 21.348], [6.258, 9.09, 21.362], [1.096, 5.222, 19.794], [7.99, 4.955, 19.497], [1.011, 1.443, 23.364], [1.013, 3.882, 23.303], [8.106, 7.972, 19.46], [2.761, 7.834, 22.941], [4.165, 2.94, 18.74], [8.016, 6.687, 23.366], [9.76, 1.11, 21.554], [6.262, 1.115, 21.552], [2.006, 9.017, 16.826], [7.943, 3.138, 15.345], [10.266, 7.827, 14.52], [1.184, 10.41, 19.769], [9.762, 6.365, 21.548], [9.758, 9.086, 21.361], [4.51, 6.688, 23.361], [5.93, 3.942, 19.052], [8.009, 10.5, 21.848], [6.261, 2.591, 22.933], [1.39, 7.924, 19.196], [2.782, 1.914, 19.571], [9.166, 2.692, 17.94], [6.514, 7.572, 17.583], [2.761, 2.592, 22.932], [4.269, 10.619, 19.7], [2.759, 6.367, 21.547], [2.634, 0.904, 17.832], [0.36, 2.49, 15.875], [10.002, 8.978, 19.141], [8.011, 1.442, 23.367], [9.762, 7.833, 22.941], [1.011, 9.128, 23.317], [6.262, 7.836, 22.943], [4.245, 8.007, 18.881], [8.006, 9.127, 23.319], [5.853, 4.874, 17.35], [4.611, 1.488, 16.833], [1.012, 2.071, 13.843], [4.779, 6.542, 17.284], [5.246, 6.786, 15.376], [6.532, 2.279, 18.145], [2.887, 1.25, 15.078], [2.825, 7.648, 14.631], [10.398, 5.977, 13.05], [7.894, 8.987, 10.58], [6.524, 10.165, 17.536], [0.983, 6.945, 16.277], [0.679, 1.396, 17.432], [4.514, 9.858, 16.026], [6.419, 8.816, 15.703], [4.197, 10.062, 13.344], [4.25, 1.844, 13.362], [0.559, 10.302, 14.582], [2.804, 6.074, 17.367], [5.196, 2.832, 15.217]]}, "run_times": ["melt and quench of 2 cells with the learned potential PET-MAD, 64 runs (163 atoms): 2,088 to 6,359 s each on 4 vCPUs (AMD EPYC, Intel Xeon).", "r²SCAN relaxation, 127 runs (163 atoms): 118 to 863 s each on 16 vCPUs (AMD EPYC, Intel Xeon).", "HSE06 single point, 4 runs (163 atoms): 732 to 803 s each on 16 vCPUs (AMD EPYC, Intel Xeon)."]}